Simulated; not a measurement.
{"kind": "the pinning of a ferroelectric domain wall by a point defect", "material": "HfO₂", "phase": "the polar orthorhombic phase (Pca2₁), with its long axis a, its polar and spacer layers of oxygen stacked along b, and its polar axis c. Its non-polar parent is taken as the cubic fluorite", "condition": "on its own relaxed lattice", "wall": "180° wall on (100), with the tetragonal pattern reversed and the polar layers in register", "domains": "B is A under the operation (a,b,−c) about a cation's site of the cubic fluorite. The tetragonal pattern is the oxygen columns' alternating shift along a.", "route": "As the wall moves, the threefold oxygens pass through the cations' plane, into the next tetrahedron along c.", "defect": "a vacancy of O, with a charge of +2", "site": "at (0.25, 0.75, 0.25) of the non-polar parent's cell. The oxygen's site has 3 cation neighbours in A and 3 in B", "method": "Plane-wave PAW DFT at 0 K, with no applied field and no zero-point energy, in our DFT code, whose builds are named with the runs below. The main method is r²SCAN+rVV10, on whose forces the structures were relaxed. The periodic cell has 192 sites and two walls, and is 42 Å long. Its vectors are held at the clean cell's, midway through a step. The defect repeats every 7.1 Å along the wall, one to 51 Å², and every energy is for that area. A uniform background balances its charge, with no correction. Its images make a charged sheet, whose field can attract a wall that is more polarisable than a domain. One wall was put at 6 places, 2.6 Å apart. At each, the defect began on its own site, wherever the switching had carried that, and its diffusion wasn't searched. Deep in a domain the defect lies 11.8 Å or more from either wall. Each time DFT relaxed it, the learned potential PET-MAD then relaxed 11 shaken copies, and DFT tried the lowest other forms that it found, and those from the wall's other places, if any. PET-MAD also relaxed up to 22 starts each time with one nearby oxygen moved by about 1 Å. DFT tried up to three low forms from those, and any like forms from the other places, short of a hop, which lowered none of the structures. Switching carries the defect along, and a wall that leaves it behind wasn't calculated. A wall's stated distance leaves out any slide or lean of under a fifth of a step. At its lowest place, the host's moves and any empty site count from a clean cell whose wall lies only about there, which can shift them by 0.1 Å or more. A climbing elastic band joins each place to the next. It began on the clean wall's path, and on another too where PET-MAD found a lower one from other orders of the moving rows. The values in r²SCAN, PBEsol, LDA and HSE06 are single points on the main method's structures, stretched to each one's own lattice, which tend to agree better than separate relaxations would. Our DFT code's energies are on a shifted 2×2×1 k-mesh, at a cutoff of 540 eV (510 in HSE06). Its search for lower electronic states was on for each of those points, which were closed shells, without spin.", "numerical_checks": "For 55 cases in AlN, GaN and ZnO, a cell of 1.5 or 2 times the area, with longer columns, changed 54 bindings by 0.012 eV on average (7% of their mean size, and 0.15 eV at most, though some under 0.04 eV rose by half or more), and one by 0.22 eV, or 46% (GaN's N vacancy with a charge of +3, which took another form in the wider cell). But the barrier through the defect, less the clean wall's, fell in 46 of the 47 that have one, on average by about 100% of its mean size, and in nine enough to change its sign. For three defects in PbTiO₃, at 2.25 times the area, those two changes were 27% and 87%. For six at HfO₂'s Pbca wall, at twice the area, they were 7% and 104%, and for a charged vacancy the second changed sign. At another of HfO₂'s (010) walls three bindings fell by 8 to 38%, most for a charged vacancy that had held the wall partway through a step. So barriers, and such bindings, hold only for the cell that is named. Other walls of fluorites, and the niobates, hadn't been compared so. In 16 cases VASP's bindings on the same structures differed by 4% on average. Three times as many shaken copies changed none of 15 defects in AlN, HfO₂ and PbTiO₃ by over 1 meV, but shakes can miss a lower form altogether. Only fluorites can have had such starts, and the method says if they did. ", "series": ["The 180° wall on (100), with the tetragonal pattern reversed and the polar layers in register, moving so that the threefold oxygens pass through the cations' plane, into the next tetrahedron along c, in HfO₂, on its own relaxed lattice, with a defect at (0.25, 0.75, 0.25) of the non-polar parent's cell, in a supercell of 192 sites, changing the defect", "The 180° wall on (100), with the tetragonal pattern reversed and the polar layers in register, moving so that the threefold oxygens pass through the cations' plane, into the next tetrahedron along c, with a vacancy of O, with a charge of +2, at (0.25, 0.75, 0.25) of the non-polar parent's cell, in a supercell of 192 sites, changing the crystal"], "lab_check": "No measured wall energy, barrier or binding energy was found for HfO₂ or ZrO₂, so these values are unchecked. Of the first twelve 180° walls calculated in Hf₀.₅Zr₀.₅O₂, the main method's lowest is the one that is locally Pbca, which is the one that has been imaged (PMC8814215). That is a weak test, since earlier calculations agree. A preprint's line scans find more La at two of HfO₂'s walls than in the domains (arXiv:2603.15041), and our mark, set beforehand, was that La paired with a vacancy binds by over 0.05 eV at more than half of the walls. It does so at four of the six that were calculated, one of them by only 0.07 eV, and the other two give no binding, since the vacancy hops. That too is weak, as it tests only a sign, and our rule for telling a hop was settled after those runs.", "doubts": ["Some of these results are doubtful; see the notes after them."], "frame": "The wall lies in the xy plane, with the domain A above it and B below, and a step moves it upwards, so that B grows. From the non-polar parent, A's cations are shifted against its anions towards +x, and B's towards −x, and at a 90° wall both towards +z as well. A row is a line of atoms along x.", "meanings": "The binding energy is how far the lowest of the wall's places lies below the defect deep in the domain that it prefers. It's about zero or negative for a defect that repels the wall. It's counted from the named site, and another may be far lower even in a domain.", "binding_energy_eV": {"r²SCAN+rVV10": 1.163, "r²SCAN": 1.209, "PBEsol": 1.099, "LDA": 1.071, "HSE06": 1.259}, "energy_deep_in_B_less_that_deep_in_A_eV": {"r²SCAN+rVV10": -0.001, "r²SCAN": 0.001, "PBEsol": 0.001, "LDA": 0.001, "HSE06": 0.002}, "clean_wall's_barrier_eV": {"r²SCAN+rVV10": 0.097, "r²SCAN": 0.09, "PBEsol": 0.103, "LDA": 0.124, "HSE06": 0.097}, "agreement": "The methods agree on the sign of the defect's binding energy to the wall, and span 15% of the largest value.", "as_the_wall_passes": {"states": ["defect deep in A", "wall 5.2 Å below the defect", "top of band 1", "wall 2.6 Å below the defect", "top of band 2", "wall 0.8 Å above the defect", "top of band 3", "wall 1.4 Å above the defect", "top of band 4", "wall 3.1 Å above the defect, after a hop", "top of band 5", "wall 7.8 Å above the defect", "defect deep in B"], "energies_eV": {"r²SCAN+rVV10": [0.0, -0.007, 0.135, -0.005, 0.123, -1.163, -1.112, -1.114, -0.105, -1.164, 0.171, 0.052, -0.001], "r²SCAN": [0.0, -0.009, 0.128, -0.008, 0.097, -1.208, -1.158, -1.167, -0.15, -1.209, 0.16, 0.049, 0.001], "PBEsol": [0.0, -0.009, 0.137, -0.013, 0.106, -1.099, -1.048, -1.055, -0.116, -1.099, 0.176, 0.052, 0.001], "LDA": [0.0, -0.007, 0.157, -0.013, 0.132, -1.071, -1.019, -1.021, -0.071, -1.071, 0.204, 0.058, 0.001], "HSE06": [0.0, -0.008, 0.141, -0.005, 0.092, -1.257, -1.204, -1.221, -0.159, -1.259, 0.173, 0.054, 0.002]}}, "in_r²SCAN+rVV10": {"clean_wall_energy_mJ_per_m2": 268, "single_domain": {"lattice_Å": {"a": 5.231, "b": 5.018, "c": 5.043}, "change_of_polarisation_as_the_wall_passes_by_Berry_phases_µC_per_cm2": 136.1}, "deep_in_A": {"a vacancy of O": {"distances_of_the_nearest_counter_ions_from_the_empty_site_Å": [2.22, 2.28, 2.36, 3.24]}, "furthest_move_of_a_host_atom": "O, by 0.41 Å"}, "deep_in_B": {"a vacancy of O": {"distances_of_the_nearest_counter_ions_from_the_empty_site_Å": [2.23, 2.28, 2.35, 3.24]}, "furthest_move_of_a_host_atom": "O, by 0.41 Å"}, "at_the_lowest_of_the_wall's_places": {"a vacancy of O": {"distances_of_the_nearest_counter_ions_from_the_empty_site_Å": [2.19, 2.21, 2.55, 2.97]}, "furthest_move_of_a_host_atom": "O, by 0.68 Å"}}, "from_the_last_filled_level_to_the_first_empty_one_on_the_k-mesh_deep_in_A_deep_in_B_and_at_the_lowest_place_eV": {"about": "The charged sheet bends the bands across this cell, which can narrow these by 1 eV or more, and in a squat cell its images can widen them. So they're neither the crystal's gap nor a lone defect's level.", "r²SCAN+rVV10": [2.23, 2.44, 3.2], "HSE06": [3.17, 3.39, 4.14], "with_the_walls_and_no_defect": {"r²SCAN+rVV10": 4.75, "HSE06": 5.88}}, "structure_in_r²SCAN+rVV10": {"about": "The atoms within 3.9 Å of the defect at the lowest of the wall's places, in Å from it.", "atoms": ["O 1.496 -0.161 -1.092", "Hf -0.198 -2.039 0.780", "Hf -0.073 0.941 -2.000", "O -1.940 -0.915 0.996", "O -1.381 1.893 -0.684", "O 0.519 -0.822 2.239", "Hf 2.359 0.864 0.450", "O 1.078 1.730 1.756", "O 1.101 2.385 -0.741", "O -0.709 -0.893 -2.526", "Hf -2.832 0.783 0.424", "O 1.115 -2.664 -0.692", "O -1.453 1.809 1.930", "Hf -0.222 3.162 0.727", "O 2.938 -0.946 1.116", "O -3.034 -0.005 -1.483", "Hf -0.193 0.812 3.337", "O -1.422 -3.068 -0.781", "Hf 2.368 -1.827 -2.185", "Hf -2.589 -1.826 -2.209"]}, "notes_on_the_results": {"doubts": ["In 1 of the 13 states, which are marked below, an atom has entered the vacancy's cage of counter-ions or gone over halfway to its site, or lies over 1.8 Å off the clean wall's path. Their energies include that hop, so no binding, barrier or difference between the domains is given that would rest on them.", "From 3 of its places all or part of the flat wall leant or moved, as it relaxed or in the search for lower forms.", "At its lowest place the wall is partway through a step. Holding it there costs more for a larger area, so the binding depends on the defects' spacing."]}, "run_times": ["r²SCAN+rVV10 relaxation of the unit cell in our DFT code, with starts or steps proposed by the learned potential PET-MAD, and its Berry phases (12 atoms): 73 s on 8 vCPUs (AMD EPYC).", "r²SCAN+rVV10 relaxations and elastic bands of a clean wall in our DFT code, with starts or steps proposed by the learned potential PET-MAD (96 atoms): 1,931 s on 8 vCPUs (AMD EPYC).", "r²SCAN+rVV10 single points in our DFT code, with a search for lower electronic states (96 atoms): 954 s on 8 vCPUs (AMD EPYC).", "r²SCAN+rVV10 relaxations and elastic bands of the clean wall in the defect's cell, in our DFT code, with starts or steps proposed by the learned potential PET-MAD (192 atoms): 2,864 s on 32 vCPUs (AMD EPYC).", "r²SCAN+rVV10 relaxations of the defect with the wall at one place, in our DFT code, with starts or steps proposed by the learned potential PET-MAD, 8 runs (191 atoms): 506 to 1,135 s each on 16 vCPUs (AMD EPYC).", "r²SCAN+rVV10 relaxations in our DFT code, where the defect's forms at the wall's places differed, from each other's (191 atoms): 1,609 s on 16 vCPUs (AMD EPYC).", "a search by the learned potential PET-MAD for forms of the defect with one anion moved far, and r²SCAN+rVV10 relaxations in our DFT code of any low ones, 8 runs (191 atoms): 208 to 816 s each on 16 vCPUs (Intel Xeon).", "r²SCAN+rVV10 elastic bands of one step of the wall, in our DFT code, with starts or steps proposed by the learned potential PET-MAD, 5 runs (191 atoms): 1,352 to 3,160 s each on 16 vCPUs (AMD EPYC, Intel Xeon).", "r²SCAN+rVV10 single points in our DFT code, with a search for lower electronic states, 2 runs (191 to 192 atoms): 1,357 to 3,015 s each on 16 vCPUs (AMD EPYC).", "r²SCAN relaxation of the unit cell in our DFT code, with starts or steps proposed by the learned potential PET-MAD, and its Berry phases (12 atoms): 61 s on 8 vCPUs (AMD EPYC).", "r²SCAN single points in our DFT code, with a search for lower electronic states, 2 runs (191 to 192 atoms): 1,471 to 3,108 s each on 16 vCPUs (AMD EPYC).", "PBEsol relaxation of the unit cell in our DFT code, with starts or steps proposed by the learned potential PET-MAD, and its Berry phases (12 atoms): 63 s on 8 vCPUs (AMD EPYC).", "PBEsol single points in our DFT code, with a search for lower electronic states, 2 runs (191 to 192 atoms): 311 to 996 s each on 16 vCPUs (AMD EPYC).", "LDA relaxation of the unit cell in our DFT code, with starts or steps proposed by the learned potential PET-MAD, and its Berry phases (12 atoms): 55 s on 8 vCPUs (AMD EPYC).", "LDA single points in our DFT code, with a search for lower electronic states, 2 runs (191 to 192 atoms): 309 to 752 s each on 16 vCPUs (AMD EPYC).", "HSE06 relaxation of the unit cell in our DFT code, with starts or steps proposed by the learned potential PET-MAD (12 atoms): 63 s on 8 vCPUs (AMD EPYC).", "HSE06 single points in our DFT code, with a search for lower electronic states, 2 runs (191 to 192 atoms): 183 to 321 s each on one H200."]}